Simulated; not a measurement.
{"formula": "MgIrZn2", "space_group": "Fm-3m", "property": "plasma frequency and Fermi velocity", "method": {"name": "r²SCAN", "program": "The DFT code and BoltzTraP2 26.3.1", "known_error": "In our tests on 28 metals, its plasma frequencies missed the measured ones by 13% in the median and were mostly too high, most of all in the magnets Fe and FeSn, at 1.7 and 2.6 times the measured."}, "notes": ["BoltzTraP2 interpolated the bands from 120 irreducible k-points. The sums over the Fermi surface are at 300 K, without spin–orbit coupling. The plasma frequency is Drude's, unscreened. All electrons are taken to have one mean free path λ, which isn't calculated. Correlations that make electrons heavier are left out."], "caution": "The crystal's structure or ground state is in some doubt; see the notes after the results.", "structure": {"cell": {"a": 6.132}, "sites": [["Mg", "4a", 0, 0, 0], ["Ir", "4b", 0.5, 0.5, 0.5], ["Zn", "8c", 0.25, 0.25, 0.25]], "relaxed_in": "r²SCAN", "starting_structure": "a calculated one from the Open Quantum Materials Database"}, "values": {"plasma_frequency_eV": 7.29, "rms_fermi_velocity_1e5_m_per_s": 9.03, "resistivity_times_mean_free_path_1e-16_ohm_m2": 8.71}, "ground_state": {"method": "r²SCAN", "program": "dft", "energy_above_hull_meV_per_atom": 60, "magnetic_order": "none"}, "notes_on_the_results": {"notes": ["On their own k-mesh, these sums have 0.36 states per eV and atom at the Fermi level.", "The remaining notes are on the crystal's structure and ground state.", "Another structure of this formula, one from Alexandria in space group I4/mmm, lies 29 meV per atom below the crystal."]}, "run_times": {"this_property": ["r²SCAN single point with band energies, 3 runs (4 atoms, 9×9×9 k-mesh): from 7 s (bands at 56 k-points) to 9 s (bands at 320 k-points) on 4 vCPUs (Intel Xeon), summing to 25 s.", "BoltzTraP2, band interpolation and Boltzmann transport, 2 runs (4 atoms, 3 bands): 7 s (56 irreducible k-points) and 7 s (120 irreducible k-points) on 4 vCPUs (AMD EPYC).", "Together these used 2.6 vCPU-minutes."]}}